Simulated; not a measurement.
{"formula": "BaSnS2", "space_group": "Pmn2_1", "property": "effective masses", "method": {"name": "r²SCAN+rVV10 without spin–orbit coupling or phonons, as the bare bands' conductivity masses, averaged over each edge's carriers at 300 K", "program": "The DFT code and BoltzTraP2 26.3.1", "known_error": "In our tests against HSE06 with spin–orbit coupling, r²SCAN's mean masses were 8% off for the electrons of 12 semiconductors and 13% off for the holes of nine, which were mostly too light."}, "notes": ["A carrier's mass is the harmonic mean over directions.", "The distance to the next band is the least at one k-point, among the states within 0.1 eV of the edge.", "Spin–orbit coupling on its heavy atoms can change the masses markedly.", "Coordinates of k are in the reciprocal axes of the conventional cell."], "caution": "The crystal's structure or ground state is in some doubt; see the notes after the results.", "structure": {"cell": {"a": 4.239, "b": 11.808, "c": 4.549}, "sites": [["Ba", "2a", 0, 0.1425, 0], ["Sn", "2a", 0, 0.6285, 0.1316], ["S", "2a", 0, 0.3954, 0.2823], ["S", "2a", 0, 0.8749, 0.9914]], "relaxed_in": "r²SCAN+rVV10", "starting_structure": "a calculated one from the Open Quantum Materials Database"}, "values": {"electron_mass_mₑ": 0.38, "electron_masses_by_direction_mₑ": {"along c": 0.25, "along a": 0.27, "along b": 8.5}, "electron_density_of_states_mass_mₑ": 1.0, "effective_density_of_conduction_states_at_300_K_per_cm3": 2.7e+19, "conduction_bottom_at": "near k = (0, 0.48, 0.42)", "distance_to_the_next_conduction_band_eV": 0.17, "hole_mass_mₑ": 0.59, "hole_masses_by_direction_mₑ": {"along c": 0.35, "along a": 0.68, "along b": 1.3}, "hole_density_of_states_mass_mₑ": 1.0, "effective_density_of_valence_states_at_300_K_per_cm3": 2.6e+19, "valence_top_at": "near k = (0, 0.48, 0.42)", "distance_to_the_next_valence_band_eV": 0.12}, "ground_state": {"method": "r²SCAN+rVV10", "program": "dft", "energy_above_hull_meV_per_atom": 106, "magnetic_order": "none"}, "notes_on_the_results": {"notes": ["The remaining notes are on the crystal's structure and ground state.", "The crystal lies 106 meV per atom above another structure of this formula, a measured one (COD 2106986) in space group P2_1/c.", "At its size, the gap in r²SCAN+rVV10 is typically 20 to 40% too narrow, by our tests, and can be under half the real one."]}, "run_times": {"this_property": ["r²SCAN+rVV10 single point with band energies, 2 runs (8 atoms, 36 k-points): 11 s (bands at 2 k-points) and 20 s (bands at 54 k-points) on 4 vCPUs (Intel Xeon).", "r²SCAN+rVV10 single point with band energies, 5 runs (8 atoms, 36 k-points): from 13 s (bands at 237 k-points) to 18 s (bands at 320 k-points) on 16 vCPUs (Intel Xeon), summing to 80 s.", "BoltzTraP2, band interpolation and Boltzmann transport (8 atoms, 4 bands, 684 irreducible k-points): 19 s on 4 vCPUs (AMD EPYC).", "Together these used 25 vCPU-minutes."]}}